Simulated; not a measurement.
{"formula": "Ti2Cu2GeSiAs2", "space_group": "P-4m2", "property": "relaxed structure and formation energy", "method": {"name": "r²SCAN", "program": "dft", "known_error": "On compounds other than oxides and halides in our tests, it missed measured formation enthalpies by 0.06 eV per atom and volumes by 1.6% on average. Its competing phases and elements may have used any of our builds. Put on one zero, their energies agreed within 0.13 meV per atom in nine of ten, but about one magnetic run in fifty ended in another state."}, "notes": ["A learned potential took the relaxation's first steps, and DFT finished it. No distortion of lower symmetry was looked for, except any that an order of spins or orbitals brings, so the crystal may be unstable against one.", "The hull is built from a list of measured and predicted phases of these elements, in the same method. Most of those were relaxed by a learned potential and then loosely by DFT, which in a few left the potential's cell as it was.", "In our tests the cohesive energies of 22 transition metals missed by 0.4 eV per atom on average, and a compound carries its elements' errors in proportion.", "The states at the Fermi level are averaged over about 0.1 eV.", "A label such as Cu1 counts that element's sites, in the structure's order.", "Our list of phases has no other structure of this formula, so none was compared."], "values": {"formation_energy_eV_per_atom": -0.48, "energy_above_hull_meV_per_atom": 75, "cohesive_energy_eV_per_atom": 4.41, "band_gap_eV": 0.0, "states_at_fermi_level_per_eV_per_atom": 0.22, "unenhanced_sommerfeld_coefficient_mJ_per_K2_per_mol_of_atoms": 0.53, "density_g_per_cm3": 6.62, "volume_Å3_per_atom": 14.85, "magnetic_order": "none", "dimensions_of_bonding": 3, "is_polar": false, "nearest_neighbours_Å": {"Cu–As": 2.5, "Ge–Si": 2.52, "Ti–As": 2.67}, "neighbours": {"Ti": "4 As at 2.67 Å, 2 Ge at 2.71 Å, 2 Si at 2.71 Å and 4 Cu at 3.18 Å", "Cu1": "4 As at 2.50 Å, 4 Cu at 2.52 Å and 4 Ti at 3.18 Å [CuAs₄ tetrahedron, angles 91 to 119°]", "Cu2": "4 As at 2.50 Å, 4 Cu at 2.52 Å and 4 Ti at 3.18 Å [CuAs₄ tetrahedron, angles 91 to 119°]", "Ge": "4 Si at 2.52 Å and 4 Ti at 2.71 Å", "Si": "4 Ge at 2.52 Å and 4 Ti at 2.71 Å", "As": "4 Cu at 2.50 Å and 4 Ti at 2.67 Å"}, "shortest_distances_of_other_pairs_Å": {"Ti–Ti": 3.57, "Ge–Ge": 3.57, "Si–Si": 3.57}, "lowest_mixture_of_other_formulas": [{"formula": "TiAs", "space_group": "P6_3/mmc", "share_of_atoms": 0.5, "formation_energy_eV_per_atom": -1.06, "structure_is_from": "the Materials Project"}, {"formula": "Cu4Si", "space_group": "P2_13", "share_of_atoms": 0.312, "formation_energy_eV_per_atom": -0.081, "structure_is_from": "our own calculations"}, {"formula": "Ge", "share_of_atoms": 0.125}, {"formula": "Si", "share_of_atoms": 0.062}], "energy_above_that_mixture_meV_per_atom": 75}, "structure": {"cell": {"a": 3.566, "c": 9.344}, "sites": [["Ti", "2g", 0, 0.5, 0.282], ["Cu", "1a", 0, 0, 0], ["Cu", "1b", 0.5, 0.5, 0], ["Ge", "1c", 0.5, 0.5, 0.5], ["Si", "1d", 0, 0, 0.5], ["As", "2g", 0, 0.5, 0.8129]], "relaxed_in": "r²SCAN", "before_relaxation": {"source": "a calculated one from the Open Quantum Materials Database", "space_group": "P-4m2", "cell": {"a": 3.6, "c": 9.273}, "sites": [["Ti", "2g", 0, 0.5, 0.2801], ["Cu", "1a", 0, 0, 0], ["Cu", "1b", 0.5, 0.5, 0], ["Ge", "1c", 0.5, 0.5, 0.5], ["Si", "1d", 0, 0, 0.5], ["As", "2g", 0, 0.5, 0.8097]]}}, "notes_on_the_results": {"notes": ["Through its 4 As, Ti shares edges with 4 Ti and 4 Cu, and corners with 4 Ti (Ti–As–Ti 141°) and 8 Cu. Through its 4 As, each Cu shares edges with 4 Ti and 4 Cu, and corners with 8 Ti and 4 Cu (Cu–As–Cu 91°). That count leaves out Ge and Si.", "The formation energy is relative to ω-Ti (lower in r²SCAN than its usual form), fcc Cu, diamond Ge, diamond Si and black As (not its usual form).", "No lower state came from starting with parallel spins.", "It has no gap, as the valence and conduction bands overlap, by at least 0.51 eV."]}, "run_times": {"relaxation_and_ground_state": ["The learned potential PET-MAD, first guess at the structure, which DFT may not use (8 atoms): 13 s on 4 vCPUs (Intel Xeon).", "r²SCAN single point, 5 runs (8 atoms): from 5 s (256 k-points, light settings) to 14 s (256 k-points, spin-polarised, light settings) on 4 vCPUs (AMD EPYC), summing to 47 s.", "r²SCAN relaxation (8 atoms, 324 k-points, 6 steps): 21 s on 4 vCPUs (AMD EPYC).", "r²SCAN single point with band energies, 3 runs (8 atoms, 384 k-points): from 9 s (bands at 20 k-points) to 23 s (bands at 178 k-points) on 4 vCPUs (AMD EPYC), summing to 45 s.", "r²SCAN single point with band energies (8 atoms, 384 k-points, bands at 559 k-points): 18 s on 16 vCPUs (AMD EPYC).", "Together these used 13 vCPU-minutes."]}}